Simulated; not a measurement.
{"formula": "C12H18O5", "space_group": "P-1", "property": "relaxed structure and formation energy", "method": {"name": "r²SCAN+rVV10", "program": "dft", "known_error": "On molecular and organic crystals with hydrogen in our tests, none with a Hubbard U, it put 14 formation energies 0.1 eV per atom below their measured enthalpies, and made volumes 5% too small, on average. Its competing phases and elements may have used any of our builds. Put on one zero, their energies agreed within 0.13 meV per atom in nine of ten, but about one magnetic run in fifty ended in another state."}, "notes": ["The hull is built from a list of measured and predicted phases of these elements, in the same method. Most of those were relaxed by a learned potential and then loosely by DFT, which in a few left the potential's cell as it was.", "The formation energy leaves out zero-point energy, which matters with so much hydrogen.", "The cohesive energy is relative to free atoms, and not to free molecules.", "An organic compound can lie far above the hull and still keep, since its bonds change only over high barriers.", "The groups are judged by their atoms' distances, and leave out bonds to metals.", "A label such as C1 counts that element's sites, in the structure's order.", "The formation energy is relative to graphite, H₂ molecules and O₂ molecules.", "Our list of phases has no other structure of this formula, so none was compared.", "In a crystal of molecules, the gap in r²SCAN+rVV10 was typically 35 to 45% narrower than by G₀W₀ in our tests."], "structure": {"cell": {"a": 5.937, "b": 6.173, "c": 16.608, "alpha": 91.59, "beta": 89.55, "gamma": 114.73}, "sites": [["C", "2i", 0.0057, 0.2487, 0.0711], ["C", "2i", 0.0121, 0.4427, 0.1264], ["C", "2i", 0.172, 0.4866, 0.8726], ["C", "2i", 0.1739, 0.7591, 0.5519], ["C", "2i", 0.1975, 0.0172, 0.6776], ["C", "2i", 0.2237, 0.0066, 0.5861], ["C", "2i", 0.2399, 0.5583, 0.1775], ["C", "2i", 0.3142, 0.6327, 0.5937], ["C", "2i", 0.4249, 0.7877, 0.1411], ["C", "2i", 0.4326, 0.0695, 0.7256], ["C", "2i", 0.4386, 0.2052, 0.3663], ["C", "2i", 0.4649, 0.119, 0.281], ["H", "2i", -0.0253, 0.6463, 0.5553], ["H", "2i", 0.0576, 0.848, 0.6992], ["H", "2i", 0.0936, 0.0666, 0.5588], ["H", "2i", 0.1372, 0.1564, 0.6954], ["H", "2i", 0.1665, 0.3406, 0.8336], ["H", "2i", 0.1835, 0.9831, 0.0087], ["H", "2i", 0.1953, 0.5162, 0.6398], ["H", "2i", 0.2181, 0.7733, 0.4876], ["H", "2i", 0.3345, 0.577, 0.9104], ["H", "2i", 0.2852, 0.049, 0.2505], ["H", "2i", 0.326, 0.4349, 0.1864], ["H", "2i", 0.3281, 0.3081, 0.3614], ["H", "2i", 0.3465, 0.5143, 0.5495], ["H", "2i", 0.332, 0.0532, 0.4038], ["H", "2i", 0.3325, 0.9051, 0.1301], ["H", "2i", 0.408, 0.136, 0.5687], ["H", "2i", 0.4092, 0.7283, 0.7529], ["H", "2i", 0.495, 0.7504, 0.0839], ["O", "2i", 0.1688, 0.6187, 0.2548], ["O", "2i", 0.183, 0.193, 0.066], ["O", "2i", 0.1959, 0.8538, 0.9727], ["O", "2i", 0.3679, 0.0999, 0.8069], ["O", "2i", 0.3953, 0.705, 0.3032]], "relaxed_in": "r²SCAN+rVV10", "before_relaxation": {"source": "a measured one from the Crystallography Open Database", "space_group": "P-1", "cell": {"a": 6.055, "b": 6.263, "c": 17.151, "alpha": 92.21, "beta": 90.08, "gamma": 115.43}, "sites": [["C", "2i", 0.0064, 0.249, 0.0712], ["C", "2i", 0.0121, 0.4417, 0.1258], ["C", "2i", 0.1672, 0.4907, 0.8732], ["C", "2i", 0.1785, 0.7694, 0.5548], ["C", "2i", 0.2044, 0.0258, 0.6784], ["C", "2i", 0.2271, 0.0121, 0.5897], ["C", "2i", 0.238, 0.5558, 0.1766], ["C", "2i", 0.3121, 0.6425, 0.5947], ["C", "2i", 0.4227, 0.7848, 0.1441], ["C", "2i", 0.4337, 0.0739, 0.7258], ["C", "2i", 0.4464, 0.2015, 0.364], ["C", "2i", 0.4698, 0.1141, 0.2812], ["H", "2i", 0.014, 0.673, 0.5555], ["H", "2i", 0.083, 0.882, 0.6936], ["H", "2i", 0.115, 0.072, 0.565], ["H", "2i", 0.156, 0.154, 0.6961], ["H", "2i", 0.163, 0.358, 0.838], ["H", "2i", 0.178, 0.966, 0.004], ["H", "2i", 0.202, 0.535, 0.63], ["H", "2i", 0.222, 0.786, 0.494], ["H", "2i", 0.308, 0.572, 0.9035], ["H", "2i", 0.309, 0.046, 0.2554], ["H", "2i", 0.326, 0.449, 0.1821], ["H", "2i", 0.337, 0.289, 0.3596], ["H", "2i", 0.34, 0.531, 0.553], ["H", "2i", 0.341, 0.061, 0.3952], ["H", "2i", 0.347, 0.894, 0.1331], ["H", "2i", 0.399, 0.129, 0.5763], ["H", "2i", 0.406, 0.747, 0.747], ["H", "2i", 0.491, 0.746, 0.0968], ["O", "2i", 0.1671, 0.6168, 0.2518], ["O", "2i", 0.178, 0.1933, 0.0662], ["O", "2i", 0.1959, 0.8537, 0.9725], ["O", "2i", 0.3703, 0.1051, 0.8049], ["O", "2i", 0.3933, 0.7014, 0.3004]]}}, "values": {"formation_energy_eV_per_atom": -0.284, "energy_above_hull_meV_per_atom": 247, "cohesive_energy_eV_per_atom": 4.54, "band_gap_eV": 3.22, "gap_is_direct": false, "least_direct_gap_eV": 3.23, "density_g_per_cm3": 1.46, "volume_Å3_per_atom": 7.89, "magnetic_order": "none", "covalent_groups_of_non_metals_per_formula_unit": {"C12H18O5": 1}, "dimensions_of_bonding": 0, "is_polar": false, "nearest_neighbours_Å": {"H–O": 1.01, "C–H": 1.08, "C–O": 1.24, "C–C": 1.34}, "neighbours": {"C1": "2 O at 1.24 and 1.31 Å (123° apart) and 1 C at 1.48 Å", "C2": "3 C (1 at 1.34, 1 at 1.48 and 1 at 1.50 Å)", "C3": "2 H at 1.08 Å (118° apart) and 1 C at 1.34 Å", "C4, C5, C6, C8, C11 and C12": "2 H at 1.09 to 1.10 Å (105 to 107° apart) and 2 C at 1.52 to 1.54 Å (C–C–C 114 to 116°)", "C7": "1 H at 1.09 Å, 1 O at 1.44 Å and 2 C at 1.50 and 1.52 Å", "C9": "2 H at 1.09 and 1.10 Å (108° apart), 1 O at 1.42 Å and 1 C at 1.52 Å (O–C–C 110°)", "C10": "2 O at 1.43 Å and 2 C at 1.52 Å", "H1, H2, H3, H4, H5, H7, H8, H9, H10, H11, H12, H13, H14, H15, H16, H17 and H18": "1 C at 1.08 to 1.10 Å", "H6": "1 O at 1.01 Å, facing 1 O at 1.59 Å (O–H···O 176°)", "O1 and O5": "1 C at 1.43 to 1.44 Å and 1 O at 1.46 Å (C–O–O 105 to 110°)", "O2": "1 C at 1.24 Å", "O3": "1 H at 1.01 Å and 1 C at 1.31 Å", "O4": "2 C at 1.42 and 1.43 Å (114° apart)"}, "lowest_mixture_of_other_formulas": [{"formula": "H2O", "space_group": "R-3", "share_of_atoms": 0.429, "formation_energy_eV_per_atom": -1.067, "structure_is_from": "the Materials Project"}, {"formula": "CH4", "space_group": "I-43m", "share_of_atoms": 0.286, "formation_energy_eV_per_atom": -0.258, "structure_is_from": "the Materials Project"}, {"formula": "C", "share_of_atoms": 0.286}], "energy_above_that_mixture_meV_per_atom": 247}, "measured": ["Measured at 100 K: a = 6.055 Å, b = 6.263 Å, c = 17.151 Å, α = 92.21°, β = 90.08° and γ = 115.43° (Griesbeck et al., RSC Advances, 2013; COD 7238969). The relaxed volume is 5.8% smaller. In the measured cell, the relaxed fractional coordinates put every atom but H within 0.08 Å of its measured place, and every H within 0.23 Å. A measured place of H is often rough, above all where it was found with X-rays, which hardly see H and put it too near the atom that it is bonded to."], "notes_on_the_results": {"notes": ["DFT reaches this structure both by itself and after a learned potential has taken the relaxation's first steps. No distortion of lower symmetry was looked for, except any that an order of spins or orbitals brings, so the crystal may be unstable against one.", "Its volume ends 6% smaller than in the measured structure from which it began. The calculation leaves out thermal and zero-point expansion.", "The strongest bonds, judged by their lengths, form separate C₁₂H₁₈O₅ groups, and the shortest contact between those is H–O at 1.59 Å. Between atoms other than H it is O–O at 2.60 Å.", "No moments survive from a start with parallel spins.", "The band gap is indirect, from the zone-boundary point k = (0, 0.5, −0.5) to a point near k = (0.1, −0.33, 0.17). At their nearest, the two edges' k-points lie 0.28 Å⁻¹ apart. The least direct gap lies at the zone-boundary point k = (0, 0.5, −0.5). Here k is in the reciprocal axes of the conventional cell."]}, "run_times": {"relaxation_and_ground_state": ["The learned potential PET-MAD, first guess at the structure, which DFT may not use (70 atoms): 39 s on 4 vCPUs (Intel Xeon).", "r²SCAN+rVV10 single point, 2 runs (70 atoms, 24 k-points, spin-polarised): 14 to 16 s each on 16 vCPUs (AMD EPYC).", "r²SCAN+rVV10 relaxation, 4 runs (70 atoms): from 15 s (12 k-points, 8 steps) to 39 s (24 k-points, 15 steps) on 16 vCPUs, summing to 1.8 min.", "r²SCAN+rVV10 single point with band energies, 2 runs (70 atoms, 24 k-points): 13 s (bands at 22 k-points) and 30 s (bands at 76 k-points) on 16 vCPUs (AMD EPYC).", "Together these used 51 vCPU-minutes."]}}